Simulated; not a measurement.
{"series": "XPS shifts: pairs of H in oxygen vacancies in amorphous In–Ga–Zn oxides with Ga:Zn = 2:1", "what_changes": "In's share of the cations, and the rate of cooling where the members' names differ in it", "about": "These values are gathered from the members' own records, and the series may have further members that aren't given here. A pair of members is compared in the methods that have both. The methods disagree on it if two put it in opposite orders, each by more than any stated margin, and it's otherwise too close to tell if one is within that margin. Signs are counted likewise. A percentage is null where the mean size is within the margin. Agreement between methods doesn't show that they're right.", "quantities": [{"quantity": "the mean over a film of the Ga 2p shift of the nearest metal to an H on metal at charge +2, with the hole, in eV", "methods_and_checks": ["Plane-wave PAW DFT in VASP 6.6.1, with the potentials In_d, Ga_d_GW, Zn, O and H, at 450 eV, in a periodic amorphous cell of about 72 metal atoms, made self-consistent at the one k-point (¼, ¼, ¼). Each run begins with a rough one in PBEsol, which in a charged cell gives a BRMIX warning, as it starts from neutral atoms. Every run is a single point at a structure that r²SCAN relaxed in our DFT code, in a cell that a learned potential had quenched. A defect's structure is a minimum from a search about one site. It needn't be the lowest there, nor its charge the stable one. The cell has one defect for about 100 O, and a uniform background cancels any charge. Its O are matched to the perfect film's by the least movement, which also names any vacant site, and a distance from the defect is from the nearest of that site and its H. r²SCAN and LAK are meta-GGAs, and HSE06 is a screened hybrid. A shift is a core electron's binding energy, as XPS sees it, less its element's mean in the perfect cell. An initial-state shift has no hole, and is that of the depth of r²SCAN's 1s level, for the metals too. A shift with the hole comes from the cost in total energy of taking an electron from one atom's O 1s, In 3d, Ga 2p or Zn 2p shell and out of the cell, while the valence electrons relax, without spin, and the atoms and the other core electrons are held. That cost less the 1s level's depth is set against its mean over eight O, or two atoms of that metal, drawn at random from the perfect cell, and the difference is added to the initial-state shift. A defect's cell is aligned with the perfect one on the levels of the half of the atoms that lie furthest from the defect. The atoms described are any hydroxyl's O, the nearest metal to any H on metal and, where electrons are trapped, the nearby metal or pair of metals whose spheres gain most s electrons in r²SCAN. Beside an H, those must also match the metals that hold the electrons in our DFT code. If that leaves no O or no metal, the most changed one is added, which is that within 4 Å whose 1s level the defect moves most, up or down. In, Ga and Zn count as bonded to O within 2.65, 2.35 and 2.5 Å, and to H within 2.45, 2.2 and 2.25, and H to O within 1.3. An initial-state shift can have the wrong sign beside a defect: in our first 450 or so defects, r²SCAN's hole added 0.4 to 1.0 eV at a hydroxyl, and took 0.3 to 1.0 eV from a metal with trapped electrons, 0.2 ± 0.1 from a hydride's metal and 0.1 ± 0.2 from an O beside a vacancy. Beside a charged defect that was alone, with no free carriers, the shifts would be roughly 0.2 eV higher for each positive charge and lower for each negative one, which can be 100% of them, and that isn't added. The few drawn atoms leave the zero of the shifts with a hole unsure by about 0.04 eV, or 8% of a shift of 0.5 eV. In five defects' cells, a cutoff of 600 eV or four k-points moved r²SCAN's shifts by at most 0.01 eV, or 2% of their mean size. Between gases, such shifts were within about 5% of those of PySCF with all electrons, though each metal had only two or three gases. No larger cell was tried, and no second code has repeated a film. Against hydroxyls' measured O 1s shifts in eight crystalline hydroxides and oxyhydroxides, r²SCAN's were 14% (0.16 eV) off on average, mostly too small, which passes our bar of 25%. LAK's and HSE06's were 12% off. In amorphous InGaZnO₄, ZnGa₂O₄ and ZnAl₂O₄, seven separations of O 1s from a metal's line, less the same in that metal's own oxide, were 92% (0.23 eV) off in r²SCAN, which misses that bar, though the sources themselves scatter by 0.1 to 0.3 eV. The shifts of metal–metal bonds in GaSe and InSe had the right sign and were 33% too small, but are too few for a test. No shift at a vacancy or a hydride was checked. Sites with no such form, which can be most of them, give no value. Two sites that lead to one form count once, and a quantity is over those that have it in all its methods. The methods share their atoms, so they can agree on a difference that is only the sample's scatter."], "members": [{"member": "In:Ga:Zn = 0:2:1, cooled at 10 K/ps", "note": "Over 7 values, with a standard error of about 0.12. In 4, the form leaves a lasting rearrangement of the film.", "r²SCAN": 0.27, "LAK": 0.3, "HSE06": 0.28}, {"member": "In:Ga:Zn = 1:2:1, cooled at 10 K/ps", "note": "Over 4 values, with a standard error of about 0.09. In 1, the form leaves a lasting rearrangement of the film.", "r²SCAN": 0.04, "LAK": 0.03, "HSE06": 0.03}, {"member": "In:Ga:Zn = 3:2:1, cooled at 10 K/ps", "note": "Over 4 values, with a standard error of about 0.06.", "r²SCAN": 0.23, "LAK": 0.24, "HSE06": 0.23}], "agreement": {"margin": 0.17, "all methods": {"on_each_member's_sign": {"agree": 2, "disagree": 0, "too_close_to_tell": 1}, "on_each_pair's_order": {"agree": 2, "disagree": 0, "too_close_to_tell": 1}}, "LAK against r²SCAN": {"on_each_member's_sign": {"agree": 2, "disagree": 0, "too_close_to_tell": 1}, "on_each_pair's_order": {"agree": 2, "disagree": 0, "too_close_to_tell": 1}, "mean_difference": 0.01, "mean_absolute_difference_as_percent_of_the_mean_size": 9.3, "mean_absolute_difference_in_changes_between_members_as_percent_of_their_mean_size": null}, "HSE06 against r²SCAN": {"on_each_member's_sign": {"agree": 2, "disagree": 0, "too_close_to_tell": 1}, "on_each_pair's_order": {"agree": 2, "disagree": 0, "too_close_to_tell": 1}, "mean_difference": 0.0, "mean_absolute_difference_as_percent_of_the_mean_size": 3.7, "mean_absolute_difference_in_changes_between_members_as_percent_of_their_mean_size": null}}}, {"quantity": "the mean over a film of the Ga 2p shift of the nearest metal to an H on metal at charge 0, with the hole, in eV", "methods_and_checks": ["Plane-wave PAW DFT in VASP 6.6.1, with the potentials In_d, Ga_d_GW, Zn, O and H, at 450 eV, in a periodic amorphous cell of about 72 metal atoms, made self-consistent at the one k-point (¼, ¼, ¼). Each run begins with a rough one in PBEsol, which in a charged cell gives a BRMIX warning, as it starts from neutral atoms. Every run is a single point at a structure that r²SCAN relaxed in our DFT code, in a cell that a learned potential had quenched. A defect's structure is a minimum from a search about one site. It needn't be the lowest there, nor its charge the stable one. The cell has one defect for about 100 O, and a uniform background cancels any charge. Its O are matched to the perfect film's by the least movement, which also names any vacant site, and a distance from the defect is from the nearest of that site and its H. r²SCAN and LAK are meta-GGAs, and HSE06 is a screened hybrid. A shift is a core electron's binding energy, as XPS sees it, less its element's mean in the perfect cell. An initial-state shift has no hole, and is that of the depth of r²SCAN's 1s level, for the metals too. A shift with the hole comes from the cost in total energy of taking an electron from one atom's O 1s, In 3d, Ga 2p or Zn 2p shell and out of the cell, while the valence electrons relax, without spin, and the atoms and the other core electrons are held. That cost less the 1s level's depth is set against its mean over eight O, or two atoms of that metal, drawn at random from the perfect cell, and the difference is added to the initial-state shift. A defect's cell is aligned with the perfect one on the levels of the half of the atoms that lie furthest from the defect. The atoms described are any hydroxyl's O, the nearest metal to any H on metal and, where electrons are trapped, the nearby metal or pair of metals whose spheres gain most s electrons in r²SCAN. Beside an H, those must also match the metals that hold the electrons in our DFT code. If that leaves no O or no metal, the most changed one is added, which is that within 4 Å whose 1s level the defect moves most, up or down. In, Ga and Zn count as bonded to O within 2.65, 2.35 and 2.5 Å, and to H within 2.45, 2.2 and 2.25, and H to O within 1.3. An initial-state shift can have the wrong sign beside a defect: in our first 450 or so defects, r²SCAN's hole added 0.4 to 1.0 eV at a hydroxyl, and took 0.3 to 1.0 eV from a metal with trapped electrons, 0.2 ± 0.1 from a hydride's metal and 0.1 ± 0.2 from an O beside a vacancy. Beside a charged defect that was alone, with no free carriers, the shifts would be roughly 0.2 eV higher for each positive charge and lower for each negative one, which can be 100% of them, and that isn't added. The few drawn atoms leave the zero of the shifts with a hole unsure by about 0.04 eV, or 8% of a shift of 0.5 eV. In five defects' cells, a cutoff of 600 eV or four k-points moved r²SCAN's shifts by at most 0.01 eV, or 2% of their mean size. Between gases, such shifts were within about 5% of those of PySCF with all electrons, though each metal had only two or three gases. No larger cell was tried, and no second code has repeated a film. Against hydroxyls' measured O 1s shifts in eight crystalline hydroxides and oxyhydroxides, r²SCAN's were 14% (0.16 eV) off on average, mostly too small, which passes our bar of 25%. LAK's and HSE06's were 12% off. In amorphous InGaZnO₄, ZnGa₂O₄ and ZnAl₂O₄, seven separations of O 1s from a metal's line, less the same in that metal's own oxide, were 92% (0.23 eV) off in r²SCAN, which misses that bar, though the sources themselves scatter by 0.1 to 0.3 eV. The shifts of metal–metal bonds in GaSe and InSe had the right sign and were 33% too small, but are too few for a test. No shift at a vacancy or a hydride was checked. Sites with no such form, which can be most of them, give no value. Two sites that lead to one form count once, and a quantity is over those that have it in all its methods. The methods share their atoms, so they can agree on a difference that is only the sample's scatter."], "members": [{"member": "In:Ga:Zn = 0:2:1, cooled at 10 K/ps", "note": "Over 15 values, with a standard error of about 0.09.", "r²SCAN": -0.09, "LAK": -0.08, "HSE06": -0.11}, {"member": "In:Ga:Zn = 1:2:1, cooled at 10 K/ps", "note": "Over 9 values, with a standard error of about 0.08. In 3, the form leaves a lasting rearrangement of the film.", "r²SCAN": -0.07, "LAK": -0.08, "HSE06": -0.08}, {"member": "In:Ga:Zn = 3:2:1, cooled at 10 K/ps", "note": "Over 9 values, with a standard error of about 0.05. In 4, the form leaves a lasting rearrangement of the film.", "r²SCAN": -0.02, "LAK": -0.02, "HSE06": -0.02}], "agreement": {"margin": 0.12, "all methods": {"on_each_member's_sign": {"agree": 0, "disagree": 0, "too_close_to_tell": 3}, "on_each_pair's_order": {"agree": 0, "disagree": 0, "too_close_to_tell": 3}}, "LAK against r²SCAN": {"on_each_member's_sign": {"agree": 0, "disagree": 0, "too_close_to_tell": 3}, "on_each_pair's_order": {"agree": 0, "disagree": 0, "too_close_to_tell": 3}, "mean_difference": 0.0, "mean_absolute_difference_as_percent_of_the_mean_size": null, "mean_absolute_difference_in_changes_between_members_as_percent_of_their_mean_size": null}, "HSE06 against r²SCAN": {"on_each_member's_sign": {"agree": 0, "disagree": 0, "too_close_to_tell": 3}, "on_each_pair's_order": {"agree": 0, "disagree": 0, "too_close_to_tell": 3}, "mean_difference": -0.01, "mean_absolute_difference_as_percent_of_the_mean_size": null, "mean_absolute_difference_in_changes_between_members_as_percent_of_their_mean_size": null}}}, {"quantity": "the mean over a film of the O 1s shift of a hydroxyl's O at charge +2, with the hole, in eV", "methods_and_checks": ["Plane-wave PAW DFT in VASP 6.6.1, with the potentials In_d, Ga_d_GW, Zn, O and H, at 450 eV, in a periodic amorphous cell of about 72 metal atoms, made self-consistent at the one k-point (¼, ¼, ¼). Each run begins with a rough one in PBEsol, which in a charged cell gives a BRMIX warning, as it starts from neutral atoms. Every run is a single point at a structure that r²SCAN relaxed in our DFT code, in a cell that a learned potential had quenched. A defect's structure is a minimum from a search about one site. It needn't be the lowest there, nor its charge the stable one. The cell has one defect for about 100 O, and a uniform background cancels any charge. Its O are matched to the perfect film's by the least movement, which also names any vacant site, and a distance from the defect is from the nearest of that site and its H. r²SCAN and LAK are meta-GGAs, and HSE06 is a screened hybrid. A shift is a core electron's binding energy, as XPS sees it, less its element's mean in the perfect cell. An initial-state shift has no hole, and is that of the depth of r²SCAN's 1s level, for the metals too. A shift with the hole comes from the cost in total energy of taking an electron from one atom's O 1s, In 3d, Ga 2p or Zn 2p shell and out of the cell, while the valence electrons relax, without spin, and the atoms and the other core electrons are held. That cost less the 1s level's depth is set against its mean over eight O, or two atoms of that metal, drawn at random from the perfect cell, and the difference is added to the initial-state shift. A defect's cell is aligned with the perfect one on the levels of the half of the atoms that lie furthest from the defect. The atoms described are any hydroxyl's O, the nearest metal to any H on metal and, where electrons are trapped, the nearby metal or pair of metals whose spheres gain most s electrons in r²SCAN. Beside an H, those must also match the metals that hold the electrons in our DFT code. If that leaves no O or no metal, the most changed one is added, which is that within 4 Å whose 1s level the defect moves most, up or down. In, Ga and Zn count as bonded to O within 2.65, 2.35 and 2.5 Å, and to H within 2.45, 2.2 and 2.25, and H to O within 1.3. An initial-state shift can have the wrong sign beside a defect: in our first 450 or so defects, r²SCAN's hole added 0.4 to 1.0 eV at a hydroxyl, and took 0.3 to 1.0 eV from a metal with trapped electrons, 0.2 ± 0.1 from a hydride's metal and 0.1 ± 0.2 from an O beside a vacancy. Beside a charged defect that was alone, with no free carriers, the shifts would be roughly 0.2 eV higher for each positive charge and lower for each negative one, which can be 100% of them, and that isn't added. The few drawn atoms leave the zero of the shifts with a hole unsure by about 0.04 eV, or 8% of a shift of 0.5 eV. In five defects' cells, a cutoff of 600 eV or four k-points moved r²SCAN's shifts by at most 0.01 eV, or 2% of their mean size. Between gases, such shifts were within about 5% of those of PySCF with all electrons, though each metal had only two or three gases. No larger cell was tried, and no second code has repeated a film. Against hydroxyls' measured O 1s shifts in eight crystalline hydroxides and oxyhydroxides, r²SCAN's were 14% (0.16 eV) off on average, mostly too small, which passes our bar of 25%. LAK's and HSE06's were 12% off. In amorphous InGaZnO₄, ZnGa₂O₄ and ZnAl₂O₄, seven separations of O 1s from a metal's line, less the same in that metal's own oxide, were 92% (0.23 eV) off in r²SCAN, which misses that bar, though the sources themselves scatter by 0.1 to 0.3 eV. The shifts of metal–metal bonds in GaSe and InSe had the right sign and were 33% too small, but are too few for a test. No shift at a vacancy or a hydride was checked. Sites with no such form, which can be most of them, give no value. Two sites that lead to one form count once, and a quantity is over those that have it in all its methods. The methods share their atoms, so they can agree on a difference that is only the sample's scatter."], "members": [{"member": "In:Ga:Zn = 0:2:1, cooled at 10 K/ps", "note": "Over 8 values, with a standard error of about 0.17. In 4, the form leaves a lasting rearrangement of the film.", "r²SCAN": 1.78, "LAK": 1.9, "HSE06": 1.82}, {"member": "In:Ga:Zn = 1:2:1, cooled at 10 K/ps", "note": "Over 8 values, with a standard error of about 0.15. In 2, the form leaves a lasting rearrangement of the film.", "r²SCAN": 1.47, "LAK": 1.6, "HSE06": 1.49}, {"member": "In:Ga:Zn = 3:2:1, cooled at 10 K/ps", "note": "Over 8 values, with a standard error of about 0.12.", "r²SCAN": 1.66, "LAK": 1.79, "HSE06": 1.68}], "agreement": {"margin": 0.25, "all methods": {"on_each_member's_sign": {"agree": 3, "disagree": 0}, "on_each_pair's_order": {"agree": 1, "disagree": 0, "too_close_to_tell": 2}}, "LAK against r²SCAN": {"on_each_member's_sign": {"agree": 3, "disagree": 0}, "on_each_pair's_order": {"agree": 1, "disagree": 0, "too_close_to_tell": 2}, "mean_difference": 0.127, "mean_absolute_difference_as_percent_of_the_mean_size": 7.7, "mean_absolute_difference_in_changes_between_members_as_percent_of_their_mean_size": null}, "HSE06 against r²SCAN": {"on_each_member's_sign": {"agree": 3, "disagree": 0}, "on_each_pair's_order": {"agree": 1, "disagree": 0, "too_close_to_tell": 2}, "mean_difference": 0.0267, "mean_absolute_difference_as_percent_of_the_mean_size": 1.6, "mean_absolute_difference_in_changes_between_members_as_percent_of_their_mean_size": null}}}, {"quantity": "the mean over a film of the O 1s shift of the most changed O within 4 Å at charge 0, with the hole, in eV", "methods_and_checks": ["Plane-wave PAW DFT in VASP 6.6.1, with the potentials In_d, Ga_d_GW, Zn, O and H, at 450 eV, in a periodic amorphous cell of about 72 metal atoms, made self-consistent at the one k-point (¼, ¼, ¼). Each run begins with a rough one in PBEsol, which in a charged cell gives a BRMIX warning, as it starts from neutral atoms. Every run is a single point at a structure that r²SCAN relaxed in our DFT code, in a cell that a learned potential had quenched. A defect's structure is a minimum from a search about one site. It needn't be the lowest there, nor its charge the stable one. The cell has one defect for about 100 O, and a uniform background cancels any charge. Its O are matched to the perfect film's by the least movement, which also names any vacant site, and a distance from the defect is from the nearest of that site and its H. r²SCAN and LAK are meta-GGAs, and HSE06 is a screened hybrid. A shift is a core electron's binding energy, as XPS sees it, less its element's mean in the perfect cell. An initial-state shift has no hole, and is that of the depth of r²SCAN's 1s level, for the metals too. A shift with the hole comes from the cost in total energy of taking an electron from one atom's O 1s, In 3d, Ga 2p or Zn 2p shell and out of the cell, while the valence electrons relax, without spin, and the atoms and the other core electrons are held. That cost less the 1s level's depth is set against its mean over eight O, or two atoms of that metal, drawn at random from the perfect cell, and the difference is added to the initial-state shift. A defect's cell is aligned with the perfect one on the levels of the half of the atoms that lie furthest from the defect. The atoms described are any hydroxyl's O, the nearest metal to any H on metal and, where electrons are trapped, the nearby metal or pair of metals whose spheres gain most s electrons in r²SCAN. Beside an H, those must also match the metals that hold the electrons in our DFT code. If that leaves no O or no metal, the most changed one is added, which is that within 4 Å whose 1s level the defect moves most, up or down. In, Ga and Zn count as bonded to O within 2.65, 2.35 and 2.5 Å, and to H within 2.45, 2.2 and 2.25, and H to O within 1.3. An initial-state shift can have the wrong sign beside a defect: in our first 450 or so defects, r²SCAN's hole added 0.4 to 1.0 eV at a hydroxyl, and took 0.3 to 1.0 eV from a metal with trapped electrons, 0.2 ± 0.1 from a hydride's metal and 0.1 ± 0.2 from an O beside a vacancy. Beside a charged defect that was alone, with no free carriers, the shifts would be roughly 0.2 eV higher for each positive charge and lower for each negative one, which can be 100% of them, and that isn't added. The few drawn atoms leave the zero of the shifts with a hole unsure by about 0.04 eV, or 8% of a shift of 0.5 eV. In five defects' cells, a cutoff of 600 eV or four k-points moved r²SCAN's shifts by at most 0.01 eV, or 2% of their mean size. Between gases, such shifts were within about 5% of those of PySCF with all electrons, though each metal had only two or three gases. No larger cell was tried, and no second code has repeated a film. Against hydroxyls' measured O 1s shifts in eight crystalline hydroxides and oxyhydroxides, r²SCAN's were 14% (0.16 eV) off on average, mostly too small, which passes our bar of 25%. LAK's and HSE06's were 12% off. In amorphous InGaZnO₄, ZnGa₂O₄ and ZnAl₂O₄, seven separations of O 1s from a metal's line, less the same in that metal's own oxide, were 92% (0.23 eV) off in r²SCAN, which misses that bar, though the sources themselves scatter by 0.1 to 0.3 eV. The shifts of metal–metal bonds in GaSe and InSe had the right sign and were 33% too small, but are too few for a test. No shift at a vacancy or a hydride was checked. Sites with no such form, which can be most of them, give no value. Two sites that lead to one form count once, and a quantity is over those that have it in all its methods. The methods share their atoms, so they can agree on a difference that is only the sample's scatter."], "members": [{"member": "In:Ga:Zn = 0:2:1, cooled at 10 K/ps", "note": "Over 8 values, with a standard error of about 0.11.", "r²SCAN": 0.08, "LAK": 0.08, "HSE06": 0.08}, {"member": "In:Ga:Zn = 1:2:1, cooled at 10 K/ps", "note": "Over 8 values, with a standard error of about 0.14. In 3, the form leaves a lasting rearrangement of the film.", "r²SCAN": -0.34, "LAK": -0.34, "HSE06": -0.35}, {"member": "In:Ga:Zn = 3:2:1, cooled at 10 K/ps", "note": "Over 8 values, with a standard error of about 0.22. In 2, the form leaves a lasting rearrangement of the film.", "r²SCAN": -0.09, "LAK": -0.09, "HSE06": -0.09}], "agreement": {"margin": 0.3, "all methods": {"on_each_member's_sign": {"agree": 1, "disagree": 0, "too_close_to_tell": 2}, "on_each_pair's_order": {"agree": 1, "disagree": 0, "too_close_to_tell": 2}}, "LAK against r²SCAN": {"on_each_member's_sign": {"agree": 1, "disagree": 0, "too_close_to_tell": 2}, "on_each_pair's_order": {"agree": 1, "disagree": 0, "too_close_to_tell": 2}, "mean_difference": 0.0, "mean_absolute_difference_as_percent_of_the_mean_size": null, "mean_absolute_difference_in_changes_between_members_as_percent_of_their_mean_size": null}, "HSE06 against r²SCAN": {"on_each_member's_sign": {"agree": 1, "disagree": 0, "too_close_to_tell": 2}, "on_each_pair's_order": {"agree": 1, "disagree": 0, "too_close_to_tell": 2}, "mean_difference": -0.00333, "mean_absolute_difference_as_percent_of_the_mean_size": null, "mean_absolute_difference_in_changes_between_members_as_percent_of_their_mean_size": null}}}, {"quantity": "the mean over a film of the change from the perfect film in the mean initial-state shift of the O other than a hydroxyl's within 4 Å of the defect at charge +2, in eV", "methods_and_checks": ["Plane-wave PAW DFT in VASP 6.6.1, with the potentials In_d, Ga_d_GW, Zn, O and H, at 450 eV, in a periodic amorphous cell of about 72 metal atoms, made self-consistent at the one k-point (¼, ¼, ¼). Each run begins with a rough one in PBEsol, which in a charged cell gives a BRMIX warning, as it starts from neutral atoms. Every run is a single point at a structure that r²SCAN relaxed in our DFT code, in a cell that a learned potential had quenched. A defect's structure is a minimum from a search about one site. It needn't be the lowest there, nor its charge the stable one. The cell has one defect for about 100 O, and a uniform background cancels any charge. Its O are matched to the perfect film's by the least movement, which also names any vacant site, and a distance from the defect is from the nearest of that site and its H. r²SCAN and LAK are meta-GGAs, and HSE06 is a screened hybrid. A shift is a core electron's binding energy, as XPS sees it, less its element's mean in the perfect cell. An initial-state shift has no hole, and is that of the depth of r²SCAN's 1s level, for the metals too. A shift with the hole comes from the cost in total energy of taking an electron from one atom's O 1s, In 3d, Ga 2p or Zn 2p shell and out of the cell, while the valence electrons relax, without spin, and the atoms and the other core electrons are held. That cost less the 1s level's depth is set against its mean over eight O, or two atoms of that metal, drawn at random from the perfect cell, and the difference is added to the initial-state shift. A defect's cell is aligned with the perfect one on the levels of the half of the atoms that lie furthest from the defect. The atoms described are any hydroxyl's O, the nearest metal to any H on metal and, where electrons are trapped, the nearby metal or pair of metals whose spheres gain most s electrons in r²SCAN. Beside an H, those must also match the metals that hold the electrons in our DFT code. If that leaves no O or no metal, the most changed one is added, which is that within 4 Å whose 1s level the defect moves most, up or down. In, Ga and Zn count as bonded to O within 2.65, 2.35 and 2.5 Å, and to H within 2.45, 2.2 and 2.25, and H to O within 1.3. An initial-state shift can have the wrong sign beside a defect: in our first 450 or so defects, r²SCAN's hole added 0.4 to 1.0 eV at a hydroxyl, and took 0.3 to 1.0 eV from a metal with trapped electrons, 0.2 ± 0.1 from a hydride's metal and 0.1 ± 0.2 from an O beside a vacancy. Beside a charged defect that was alone, with no free carriers, the shifts would be roughly 0.2 eV higher for each positive charge and lower for each negative one, which can be 100% of them, and that isn't added. The few drawn atoms leave the zero of the shifts with a hole unsure by about 0.04 eV, or 8% of a shift of 0.5 eV. In five defects' cells, a cutoff of 600 eV or four k-points moved r²SCAN's shifts by at most 0.01 eV, or 2% of their mean size. Between gases, such shifts were within about 5% of those of PySCF with all electrons, though each metal had only two or three gases. No larger cell was tried, and no second code has repeated a film. Against hydroxyls' measured O 1s shifts in eight crystalline hydroxides and oxyhydroxides, r²SCAN's were 14% (0.16 eV) off on average, mostly too small, which passes our bar of 25%. LAK's and HSE06's were 12% off. In amorphous InGaZnO₄, ZnGa₂O₄ and ZnAl₂O₄, seven separations of O 1s from a metal's line, less the same in that metal's own oxide, were 92% (0.23 eV) off in r²SCAN, which misses that bar, though the sources themselves scatter by 0.1 to 0.3 eV. The shifts of metal–metal bonds in GaSe and InSe had the right sign and were 33% too small, but are too few for a test. No shift at a vacancy or a hydride was checked. Sites with no such form, which can be most of them, give no value. Two sites that lead to one form count once, and a quantity is over those that have it in all its methods. The methods share their atoms, so they can agree on a difference that is only the sample's scatter."], "members": [{"member": "In:Ga:Zn = 0:2:1, cooled at 10 K/ps", "note": "Over 8 values, with a standard error of about 0.04. In 4, the form leaves a lasting rearrangement of the film.", "r²SCAN": 0.15}, {"member": "In:Ga:Zn = 1:2:1, cooled at 10 K/ps", "note": "Over 8 values, with a standard error of about 0.03. In 2, the form leaves a lasting rearrangement of the film.", "r²SCAN": 0.19}, {"member": "In:Ga:Zn = 3:2:1, cooled at 10 K/ps", "note": "Over 8 values, with a standard error of about 0.02.", "r²SCAN": 0.2}]}, {"quantity": "the mean over a film of the change from the perfect film in the mean initial-state shift of the O within 4 Å of the defect at charge 0, in eV", "methods_and_checks": ["Plane-wave PAW DFT in VASP 6.6.1, with the potentials In_d, Ga_d_GW, Zn, O and H, at 450 eV, in a periodic amorphous cell of about 72 metal atoms, made self-consistent at the one k-point (¼, ¼, ¼). Each run begins with a rough one in PBEsol, which in a charged cell gives a BRMIX warning, as it starts from neutral atoms. Every run is a single point at a structure that r²SCAN relaxed in our DFT code, in a cell that a learned potential had quenched. A defect's structure is a minimum from a search about one site. It needn't be the lowest there, nor its charge the stable one. The cell has one defect for about 100 O, and a uniform background cancels any charge. Its O are matched to the perfect film's by the least movement, which also names any vacant site, and a distance from the defect is from the nearest of that site and its H. r²SCAN and LAK are meta-GGAs, and HSE06 is a screened hybrid. A shift is a core electron's binding energy, as XPS sees it, less its element's mean in the perfect cell. An initial-state shift has no hole, and is that of the depth of r²SCAN's 1s level, for the metals too. A shift with the hole comes from the cost in total energy of taking an electron from one atom's O 1s, In 3d, Ga 2p or Zn 2p shell and out of the cell, while the valence electrons relax, without spin, and the atoms and the other core electrons are held. That cost less the 1s level's depth is set against its mean over eight O, or two atoms of that metal, drawn at random from the perfect cell, and the difference is added to the initial-state shift. A defect's cell is aligned with the perfect one on the levels of the half of the atoms that lie furthest from the defect. The atoms described are any hydroxyl's O, the nearest metal to any H on metal and, where electrons are trapped, the nearby metal or pair of metals whose spheres gain most s electrons in r²SCAN. Beside an H, those must also match the metals that hold the electrons in our DFT code. If that leaves no O or no metal, the most changed one is added, which is that within 4 Å whose 1s level the defect moves most, up or down. In, Ga and Zn count as bonded to O within 2.65, 2.35 and 2.5 Å, and to H within 2.45, 2.2 and 2.25, and H to O within 1.3. An initial-state shift can have the wrong sign beside a defect: in our first 450 or so defects, r²SCAN's hole added 0.4 to 1.0 eV at a hydroxyl, and took 0.3 to 1.0 eV from a metal with trapped electrons, 0.2 ± 0.1 from a hydride's metal and 0.1 ± 0.2 from an O beside a vacancy. Beside a charged defect that was alone, with no free carriers, the shifts would be roughly 0.2 eV higher for each positive charge and lower for each negative one, which can be 100% of them, and that isn't added. The few drawn atoms leave the zero of the shifts with a hole unsure by about 0.04 eV, or 8% of a shift of 0.5 eV. In five defects' cells, a cutoff of 600 eV or four k-points moved r²SCAN's shifts by at most 0.01 eV, or 2% of their mean size. Between gases, such shifts were within about 5% of those of PySCF with all electrons, though each metal had only two or three gases. No larger cell was tried, and no second code has repeated a film. Against hydroxyls' measured O 1s shifts in eight crystalline hydroxides and oxyhydroxides, r²SCAN's were 14% (0.16 eV) off on average, mostly too small, which passes our bar of 25%. LAK's and HSE06's were 12% off. In amorphous InGaZnO₄, ZnGa₂O₄ and ZnAl₂O₄, seven separations of O 1s from a metal's line, less the same in that metal's own oxide, were 92% (0.23 eV) off in r²SCAN, which misses that bar, though the sources themselves scatter by 0.1 to 0.3 eV. The shifts of metal–metal bonds in GaSe and InSe had the right sign and were 33% too small, but are too few for a test. No shift at a vacancy or a hydride was checked. Sites with no such form, which can be most of them, give no value. Two sites that lead to one form count once, and a quantity is over those that have it in all its methods. The methods share their atoms, so they can agree on a difference that is only the sample's scatter."], "members": [{"member": "In:Ga:Zn = 0:2:1, cooled at 10 K/ps", "note": "Over 8 values, with a standard error of about 0.04.", "r²SCAN": 0.03}, {"member": "In:Ga:Zn = 1:2:1, cooled at 10 K/ps", "note": "Over 8 values, with a standard error of about 0.02. In 3, the form leaves a lasting rearrangement of the film.", "r²SCAN": 0.01}, {"member": "In:Ga:Zn = 3:2:1, cooled at 10 K/ps", "note": "Over 8 values, with a standard error of about 0.05. In 2, the form leaves a lasting rearrangement of the film.", "r²SCAN": 0.04}]}, {"quantity": "the mean over a film of the change from the perfect film in the number of the cell's O other than a hydroxyl's with an initial-state shift of over +0.8 eV at charge +2", "methods_and_checks": ["Plane-wave PAW DFT in VASP 6.6.1, with the potentials In_d, Ga_d_GW, Zn, O and H, at 450 eV, in a periodic amorphous cell of about 72 metal atoms, made self-consistent at the one k-point (¼, ¼, ¼). Each run begins with a rough one in PBEsol, which in a charged cell gives a BRMIX warning, as it starts from neutral atoms. Every run is a single point at a structure that r²SCAN relaxed in our DFT code, in a cell that a learned potential had quenched. A defect's structure is a minimum from a search about one site. It needn't be the lowest there, nor its charge the stable one. The cell has one defect for about 100 O, and a uniform background cancels any charge. Its O are matched to the perfect film's by the least movement, which also names any vacant site, and a distance from the defect is from the nearest of that site and its H. r²SCAN and LAK are meta-GGAs, and HSE06 is a screened hybrid. A shift is a core electron's binding energy, as XPS sees it, less its element's mean in the perfect cell. An initial-state shift has no hole, and is that of the depth of r²SCAN's 1s level, for the metals too. A shift with the hole comes from the cost in total energy of taking an electron from one atom's O 1s, In 3d, Ga 2p or Zn 2p shell and out of the cell, while the valence electrons relax, without spin, and the atoms and the other core electrons are held. That cost less the 1s level's depth is set against its mean over eight O, or two atoms of that metal, drawn at random from the perfect cell, and the difference is added to the initial-state shift. A defect's cell is aligned with the perfect one on the levels of the half of the atoms that lie furthest from the defect. The atoms described are any hydroxyl's O, the nearest metal to any H on metal and, where electrons are trapped, the nearby metal or pair of metals whose spheres gain most s electrons in r²SCAN. Beside an H, those must also match the metals that hold the electrons in our DFT code. If that leaves no O or no metal, the most changed one is added, which is that within 4 Å whose 1s level the defect moves most, up or down. In, Ga and Zn count as bonded to O within 2.65, 2.35 and 2.5 Å, and to H within 2.45, 2.2 and 2.25, and H to O within 1.3. An initial-state shift can have the wrong sign beside a defect: in our first 450 or so defects, r²SCAN's hole added 0.4 to 1.0 eV at a hydroxyl, and took 0.3 to 1.0 eV from a metal with trapped electrons, 0.2 ± 0.1 from a hydride's metal and 0.1 ± 0.2 from an O beside a vacancy. Beside a charged defect that was alone, with no free carriers, the shifts would be roughly 0.2 eV higher for each positive charge and lower for each negative one, which can be 100% of them, and that isn't added. The few drawn atoms leave the zero of the shifts with a hole unsure by about 0.04 eV, or 8% of a shift of 0.5 eV. In five defects' cells, a cutoff of 600 eV or four k-points moved r²SCAN's shifts by at most 0.01 eV, or 2% of their mean size. Between gases, such shifts were within about 5% of those of PySCF with all electrons, though each metal had only two or three gases. No larger cell was tried, and no second code has repeated a film. Against hydroxyls' measured O 1s shifts in eight crystalline hydroxides and oxyhydroxides, r²SCAN's were 14% (0.16 eV) off on average, mostly too small, which passes our bar of 25%. LAK's and HSE06's were 12% off. In amorphous InGaZnO₄, ZnGa₂O₄ and ZnAl₂O₄, seven separations of O 1s from a metal's line, less the same in that metal's own oxide, were 92% (0.23 eV) off in r²SCAN, which misses that bar, though the sources themselves scatter by 0.1 to 0.3 eV. The shifts of metal–metal bonds in GaSe and InSe had the right sign and were 33% too small, but are too few for a test. No shift at a vacancy or a hydride was checked. Sites with no such form, which can be most of them, give no value. Two sites that lead to one form count once, and a quantity is over those that have it in all its methods. The methods share their atoms, so they can agree on a difference that is only the sample's scatter."], "members": [{"member": "In:Ga:Zn = 0:2:1, cooled at 10 K/ps", "note": "Over 8 values, with a standard error of about 0.86. In 4, the form leaves a lasting rearrangement of the film.", "r²SCAN": 1.88}, {"member": "In:Ga:Zn = 1:2:1, cooled at 10 K/ps", "note": "Over 8 values, with a standard error of about 0.42. In 2, the form leaves a lasting rearrangement of the film.", "r²SCAN": 1.5}, {"member": "In:Ga:Zn = 3:2:1, cooled at 10 K/ps", "note": "Over 8 values, with a standard error of about 0.40.", "r²SCAN": 0.88}]}, {"quantity": "the mean over a film of the change from the perfect film in the number of the cell's O with an initial-state shift of over +0.8 eV at charge 0", "methods_and_checks": ["Plane-wave PAW DFT in VASP 6.6.1, with the potentials In_d, Ga_d_GW, Zn, O and H, at 450 eV, in a periodic amorphous cell of about 72 metal atoms, made self-consistent at the one k-point (¼, ¼, ¼). Each run begins with a rough one in PBEsol, which in a charged cell gives a BRMIX warning, as it starts from neutral atoms. Every run is a single point at a structure that r²SCAN relaxed in our DFT code, in a cell that a learned potential had quenched. A defect's structure is a minimum from a search about one site. It needn't be the lowest there, nor its charge the stable one. The cell has one defect for about 100 O, and a uniform background cancels any charge. Its O are matched to the perfect film's by the least movement, which also names any vacant site, and a distance from the defect is from the nearest of that site and its H. r²SCAN and LAK are meta-GGAs, and HSE06 is a screened hybrid. A shift is a core electron's binding energy, as XPS sees it, less its element's mean in the perfect cell. An initial-state shift has no hole, and is that of the depth of r²SCAN's 1s level, for the metals too. A shift with the hole comes from the cost in total energy of taking an electron from one atom's O 1s, In 3d, Ga 2p or Zn 2p shell and out of the cell, while the valence electrons relax, without spin, and the atoms and the other core electrons are held. That cost less the 1s level's depth is set against its mean over eight O, or two atoms of that metal, drawn at random from the perfect cell, and the difference is added to the initial-state shift. A defect's cell is aligned with the perfect one on the levels of the half of the atoms that lie furthest from the defect. The atoms described are any hydroxyl's O, the nearest metal to any H on metal and, where electrons are trapped, the nearby metal or pair of metals whose spheres gain most s electrons in r²SCAN. Beside an H, those must also match the metals that hold the electrons in our DFT code. If that leaves no O or no metal, the most changed one is added, which is that within 4 Å whose 1s level the defect moves most, up or down. In, Ga and Zn count as bonded to O within 2.65, 2.35 and 2.5 Å, and to H within 2.45, 2.2 and 2.25, and H to O within 1.3. An initial-state shift can have the wrong sign beside a defect: in our first 450 or so defects, r²SCAN's hole added 0.4 to 1.0 eV at a hydroxyl, and took 0.3 to 1.0 eV from a metal with trapped electrons, 0.2 ± 0.1 from a hydride's metal and 0.1 ± 0.2 from an O beside a vacancy. Beside a charged defect that was alone, with no free carriers, the shifts would be roughly 0.2 eV higher for each positive charge and lower for each negative one, which can be 100% of them, and that isn't added. The few drawn atoms leave the zero of the shifts with a hole unsure by about 0.04 eV, or 8% of a shift of 0.5 eV. In five defects' cells, a cutoff of 600 eV or four k-points moved r²SCAN's shifts by at most 0.01 eV, or 2% of their mean size. Between gases, such shifts were within about 5% of those of PySCF with all electrons, though each metal had only two or three gases. No larger cell was tried, and no second code has repeated a film. Against hydroxyls' measured O 1s shifts in eight crystalline hydroxides and oxyhydroxides, r²SCAN's were 14% (0.16 eV) off on average, mostly too small, which passes our bar of 25%. LAK's and HSE06's were 12% off. In amorphous InGaZnO₄, ZnGa₂O₄ and ZnAl₂O₄, seven separations of O 1s from a metal's line, less the same in that metal's own oxide, were 92% (0.23 eV) off in r²SCAN, which misses that bar, though the sources themselves scatter by 0.1 to 0.3 eV. The shifts of metal–metal bonds in GaSe and InSe had the right sign and were 33% too small, but are too few for a test. No shift at a vacancy or a hydride was checked. Sites with no such form, which can be most of them, give no value. Two sites that lead to one form count once, and a quantity is over those that have it in all its methods. The methods share their atoms, so they can agree on a difference that is only the sample's scatter."], "members": [{"member": "In:Ga:Zn = 0:2:1, cooled at 10 K/ps", "note": "Over 8 values, with a standard error of about 0.60.", "r²SCAN": -0.62}, {"member": "In:Ga:Zn = 1:2:1, cooled at 10 K/ps", "note": "Over 8 values, with a standard error of about 0.38. In 3, the form leaves a lasting rearrangement of the film.", "r²SCAN": 0.0}, {"member": "In:Ga:Zn = 3:2:1, cooled at 10 K/ps", "note": "Over 8 values, with a standard error of about 0.49. In 2, the form leaves a lasting rearrangement of the film.", "r²SCAN": 0.75}]}]}